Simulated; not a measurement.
{"formula": "Zn", "space_group": "P6_3/mmc", "property": "orbital make-up of the electronic states", "method": {"name": "r²SCAN, with Löwdin's projections of the states", "program": "our DFT code", "known_error": "In our tests on 61 crystals, our DFT code and VASP agreed within 0.05 eV on a centre and 1 point on a share nine times in ten, but another choice of orbitals often changes a share by 10 to 60% of itself, and typically moves a centre by 0.1 eV, or by 0.3 for an early metal's d and 0.7 for a metal's p."}, "notes": ["Our DFT code projects the states on free atoms' orbitals, made orthogonal by Löwdin's method, and our own script averages over energy, so counts and shares are approximate.", "A shell's centre is the mean energy of the middle 80% of its filled states, over all its element's atoms, and its marks are the means around their 10% and 90% points. Its count includes its share of the bonds, so a formally empty shell has one too.", "In our tests against measurement (in arXiv:1505.05245 and arXiv:2007.11150), r²SCAN put the d states of Zn and Cd 1.6 to 3.2 eV too high.", "Energies are from the Fermi level, and states are counted down to −17 eV. A shell may have gaps between its marks, so its centre is a mean and needn't be a level. Weight in a distant band can pull a mark far out, and the centre too.", "Densities of states are of both spins, and are converged to about 5%, except beside narrow peaks and in dips. Those at the Fermi level are averaged over about 0.1 eV, so beside a steep edge they take in its tail.", "The remaining notes are on the crystal's structure and ground state.", "A crystal with this formula and space group has been made, but this one began from another, predicted structure, and needn't have the same arrangement of atoms."], "caution": "Some of these results are doubtful; see the notes after them.", "structure": {"cell": {"a": 2.587, "c": 10.124}, "sites": [["Zn", "2a", 0, 0, 0], ["Zn", "2c", "1/3", "2/3", 0.25]], "relaxed_in": "r²SCAN", "starting_structure": "a calculated one from the Alexandria database"}, "values": {"filled_shells": {"Zn 3d": {"electrons_per_atom": 10.0, "centre_eV": -7.87, "lower_mark_eV": -8.6, "upper_mark_eV": -7.3}}, "states_at_the_fermi_level_per_eV_per_atom": 0.19, "mean_states_per_eV_per_atom_in_ranges_from_the_fermi_level": {"−1.5 to 0 eV": 0.26, "−0.3 to 0 eV": 0.21, "0 to 0.3 eV": 0.18, "0 to 1.5 eV": 0.24}, "shares_at_the_fermi_level_percent": {"Zn 3d": 2, "the rest": 98}, "states_at_the_fermi_level_per_eV_per_atom_of_its_element": {"Zn 3d": 0.004}}, "ground_state": {"method": "r²SCAN", "program": "our DFT code", "energy_above_hull_meV_per_atom": 9, "magnetic_order": "none"}, "notes_on_the_results": {"notes": ["Within 1.5 eV of the Fermi level the density of states, per eV and atom and averaged over about 0.1 eV, is highest (0.32) at +1.10 eV. Within 1.5 eV of the Fermi level it is lowest (0.16) at +0.40 eV.", "The rest of the states lies in shells that aren't named, such as most elements' outer s, or in no orbital, as between the atoms. At the Fermi level it is so large that the named shells are a poor description. Most metals' empty p shells aren't projected on, so their neighbours' counts and shares take in part of that weight.", "The remaining notes are on the crystal's structure and ground state.", "The crystal lies 9 meV per atom above another structure of this formula, a measured one (COD 9008522) in space group P6_3/mmc too but with its atoms arranged differently."]}, "run_times": {"this_property": ["Our DFT code, r²SCAN single point with density of states (4 atoms, 1,024 k-points, 5,887-point k-mesh for the density of states): 14 s on 4 vCPUs (AMD EPYC)."]}}